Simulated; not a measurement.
{"formula": "Sr7Sn(BO3)6", "space_group": "R-3", "property": "dielectric response", "method": {"name": "r²SCAN perturbation theory, at 0 K", "program": "dft", "known_error": "In our tests against measurements, in r²SCAN, electronic permittivities of main-group and closed-shell compounds were typically 4% too high (65 crystals), and static ones under 20 were 4% off (85, mostly measured at room temperature)."}, "notes": ["The indices and the reflectance, at normal incidence, hold well below the gap and above the vibrations, and the polarisability is by Clausius and Mossotti's relation. A single permittivity is a mean over directions, and the single index and the reflectance follow from the mean electronic permittivity. The principal indices are listed lowest first, and the birefringence is their spread.", "Tensors have x along a and y in the plane of a and b, and a Born tensor is that of the atom at its site's listed position, with a row for each direction of the field. An element's sites are numbered in the structure's order.", "The listed frequencies are harmonic, at Γ and transverse, with each degenerate set given once. Stability away from Γ wasn't calculated.", "The values leave out spin–orbit coupling.", "The remaining notes are on the crystal's structure and ground state.", "The gap in r²SCAN is typically 20 to 30% too narrow, by our tests."], "values": {"static_permittivity": 11.2, "electronic_permittivity": 2.97, "ionic_permittivity": 8.19, "refractive_index": 1.72, "principal_refractive_indices": [1.721, 1.721, 1.73], "birefringence": 0.009, "reflectance_below_the_gap": 0.071, "electronic_polarisability_Å3_per_formula_unit": 39.3, "static_permittivity_tensor": [[11.4, 0, 0], [0, 11.4, 0], [0, 0, 10.7]], "electronic_permittivity_tensor": [[2.96, 0, 0], [0, 2.96, 0], [0, 0, 2.99]], "born_charges_e": [{"site": "Sr1", "mean": 2.47, "tensor": [[2.31, -0.08, 0], [0.08, 2.31, 0], [0, 0, 2.8]]}, {"site": "Sr2", "mean": 2.49, "tensor": [[2.5, 0.2, 0.11], [0.15, 2.56, 0.01], [0.15, -0.06, 2.42]]}, {"site": "Sn", "mean": 4.0, "tensor": [[3.93, -0.03, 0], [0.03, 3.93, 0], [0, 0, 4.13]]}, {"site": "B", "mean": 2.0, "tensor": [[2.29, -0.71, -0.17], [-0.66, 1.24, -0.88], [-0.36, -0.56, 2.48]]}, {"site": "O1", "mean": -1.87, "tensor": [[-2.1, 0.41, -0.3], [0.54, -1.79, 0.36], [-0.29, 0.27, -1.71]]}, {"site": "O2", "mean": -1.87, "tensor": [[-1.48, 0.11, -0.05], [0.03, -1.64, 0.67], [0.03, 0.53, -2.5]]}, {"site": "O3", "mean": -1.84, "tensor": [[-1.83, -0.21, -0.11], [-0.29, -1.83, -0.27], [-0.19, -0.24, -1.85]]}], "infrared_active_frequencies_cm-1": [73, 78, 99, 112, 132, 136, 151, 161, 183, 204, 209, 219, 235, 252, 270, 278, 307, 312, 362, 362, 585, 589, 619, 636, 737, 743, 926, 941, 1175, 1217, 1320, 1350], "permittivity_that_each_adds": [1.54, 0.0, 0.99, 0.08, 1.19, 0.06, 0.09, 0.16, 0.97, 0.0, 0.33, 0.43, 0.49, 0.66, 0.01, 0.37, 0.0, 0.01, 0.11, 0.18, 0.02, 0.0, 0.0, 0.01, 0.07, 0.01, 0.01, 0.0, 0.18, 0.06, 0.14, 0.0], "other_optical_frequencies_cm-1": [81, 89, 94, 128, 132, 144, 165, 172, 208, 211, 223, 238, 265, 275, 289, 313, 342, 351, 583, 585, 620, 625, 754, 758, 930, 950, 1166, 1270, 1330, 1335], "highest_polar_longitudinal_frequency_cm-1": 1375}, "structure": {"cell": {"a": 12.474, "c": 9.245}, "sites": [["Sr", "3a", 0, 0, 0], ["Sr", "18f", 0.0349, 0.4643, 0.3068], ["Sn", "3b", 0, 0, 0.5], ["B", "18f", 0.0561, 0.1953, 0.2453], ["O", "18f", 0.0047, 0.2609, 0.191], ["O", "18f", 0.0294, 0.1559, 0.3903], ["O", "18f", 0.0363, 0.8644, 0.1684]], "relaxed_in": "r²SCAN", "starting_structure": "a calculated one from the Materials Cloud three-dimensional crystals database, as copied in the data set Massive Atomic Diversity"}, "ground_state": {"method": "r²SCAN", "program": "dft", "energy_above_hull_meV_per_atom": 0, "magnetic_order": "none"}, "notes_on_the_results": {"notes": ["Of the 8.19 that the ions add to the mean permittivity, 1.54 comes from the vibration at 73 cm⁻¹ (kinetic energy 79% Sr and 16% O), 1.19 from that at 132 cm⁻¹ (55% Sr, 26% O and 16% Sn) and 0.99 from that at 99 cm⁻¹ (59% Sr and 32% O). The polar vibrations' mean frequency, weighted by what each adds and taken over inverse squares, is 122 cm⁻¹.", "The lowest optical vibration's kinetic energy is 79% Sr and 16% O, and the highest one's 73% B and 27% O.", "The structure's symmetry forbids piezoelectricity."]}, "run_times": {"this_property": ["r²SCAN DFPT Γ-point phonons, permittivity and Born charges with their ground state (32 atoms, 3×3×3 k-mesh, further k-points of its own for the field's response): 95 s on 16 vCPUs (Intel Xeon)."]}}